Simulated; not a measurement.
{"formula": "Ag3PtRh3O8", "space_group": "C2/m", "property": "elastic stiffness", "method": {"name": "r²SCAN, from the stresses under strains of about 1% with the atoms relaxed, at 0 K", "program": "dft", "known_error": "In our tests of r²SCAN on semiconductors and insulators without moments, the bulk modulus was typically 6% from the measured one (167 crystals), and the shear modulus 4%, mostly too high (57)."}, "notes": ["The constants are the independent ones, in Voigt's notation, with x along a and y in the plane of a and b.", "The first three moduli are a polycrystal's, as Hill's means of Reuss's and Voigt's bounds, and they give the sound speeds and the Debye temperature. The hydrostatic bulk modulus is a single crystal's, in the limit of zero pressure. The minimum conductivity is Cahill's estimate of what vibrations alone would carry in the same solid fully disordered, at high temperature, and isn't the crystal's.", "An elastically stable crystal can still have unstable vibrations.", "The values leave out spin–orbit coupling.", "The remaining notes are on the crystal's structure and ground state.", "r²SCAN puts Cu's and Ag's filled d levels too high, so such a compound's gap is typically 0.8 to 1.5 eV too narrow, and can close."], "caution": "Some of these results are doubtful; see the notes after them.", "values": {"bulk_modulus_GPa": 137, "shear_modulus_GPa": 31.1, "young_modulus_GPa": 86.7, "poisson_ratio": 0.39, "elastically_stable": true, "elastic_constants_GPa": {"C11": 221, "C12": 85.8, "C13": 90.5, "C22": 224, "C23": 90.9, "C33": 256, "C44": 8.6, "C55": 7.2, "C66": 67.5, "C15": -3.0, "C25": 1.2, "C35": -1.1, "C46": 2.1}, "density_g_per_cm3": 7.78, "hydrostatic_bulk_modulus_GPa": 136, "bulk_modulus_bounds_GPa": [136, 137], "shear_modulus_bounds_GPa": [16.6, 45.6], "universal_anisotropy_index": 8.7, "bulk_over_shear_modulus": 4.4, "young_moduli_along_x_y_z_GPa": [173, 175, 202], "linear_compressibilities_along_x_y_z_per_TPa": [2.68, 2.61, 2.04], "longitudinal_sound_speed_km_per_s": 4.79, "transverse_sound_speed_km_per_s": 2.0, "mean_sound_speed_km_per_s": 2.26, "debye_temperature_K": 282, "minimum_lattice_thermal_conductivity_W_per_m_K": 0.86}, "structure": {"cell": {"a": 10.671, "b": 6.165, "c": 7.183, "beta": 120.31}, "sites": [["Ag", "2a", 0, 0, 0], ["Ag", "4e", 0.25, 0.25, 0], ["Pt", "2d", 0, 0.5, 0.5], ["Rh", "2c", 0, 0, 0.5], ["Rh", "4f", 0.25, 0.25, 0.5], ["O", "4i", 0.1114, 0, 0.3373], ["O", "4i", 0.3887, 0, 0.6607], ["O", "8j", 0.1372, 0.2518, 0.6609]], "relaxed_in": "r²SCAN", "starting_structure": "a calculated one from the Alexandria database"}, "ground_state": {"method": "r²SCAN", "program": "dft", "energy_above_hull_meV_per_atom": 49, "magnetic_order": "none"}, "notes_on_the_results": {"notes": ["The crystal is so anisotropic that its polycrystal's shear modulus, and what follows from that, is only a rough guide."]}, "run_times": {"this_property": ["r²SCAN relaxation in a fixed cell for the elastic constants, 9 runs (15 atoms, 288 k-points): from 9 s (1 step) to 80 s (3 steps) on 16 vCPUs, summing to 6.4 min."]}}